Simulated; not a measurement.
{"formula": "CdIn2I2Br2", "space_group": "C2/m", "property": "relaxed structure and formation energy", "method": {"name": "r²SCAN+rVV10", "program": "our DFT code", "known_error": "On layered crystals in our tests, it missed measured formation enthalpies by 0.08 eV per atom and volumes by 1.9% on average. Its competing phases and elements may have used any of our builds. Put on one zero, their energies agreed within 0.13 meV per atom in nine of ten, but about one magnetic run in fifty ended in another state."}, "notes": ["A learned potential took the relaxation's first steps, and DFT finished it. No distortion of lower symmetry was looked for, except any that an order of spins or orbitals brings, so the crystal may be unstable against one.", "The values with spin–orbit coupling rest on a further run, with no atom moved. All the others leave it out. In our tests on six compounds, our DFT code and VASP differed by 0.01 eV per atom on average in the coupling's effect on the formation energy.", "The hull is built from a list of measured and predicted phases of these elements, in the same method. Most of those were relaxed by a learned potential and then loosely by DFT, which in a few left the potential's cell as it was.", "The formation energy is relative to hcp Cd, fcc In, solid I₂ and solid Br₂.", "Our list of phases has no other structure of this formula, so none was compared.", "The gap of a halide in r²SCAN+rVV10 is typically 25 to 35% too narrow, by our tests."], "structure": {"cell": {"a": 15.283, "b": 4.302, "c": 8.701, "beta": 120.97}, "sites": [["Cd", "2a", 0, 0, 0], ["In", "4i", 0.13, 0, 0.5561], ["I", "4i", 0.4496, 0, 0.1816], ["Br", "4i", 0.202, 0, 0.2826]], "relaxed_in": "r²SCAN+rVV10", "before_relaxation": {"source": "a calculated one from the Alexandria database", "space_group": "C2/m", "cell": {"a": 15.97, "b": 4.41, "c": 8.617, "beta": 120.11}, "sites": [["Cd", "2a", 0, 0, 0], ["In", "4i", 0.1391, 0, 0.5662], ["I", "4i", 0.464, 0, 0.2017], ["Br", "4i", 0.1995, 0, 0.269]]}}, "values": {"formation_energy_eV_per_atom": -0.702, "energy_above_hull_meV_per_atom": 46, "cohesive_energy_eV_per_atom": 2.49, "band_gap_eV": 1.88, "gap_is_direct": false, "least_direct_gap_eV": 2.0, "density_g_per_cm3": 5.12, "volume_Å3_per_atom": 35.03, "magnetic_order": "none", "formation_energy_with_spin_orbit_eV_per_atom": -0.69, "band_gap_with_spin_orbit_eV": 1.85, "least_direct_gap_with_spin_orbit_eV": 1.99, "dimensions_of_bonding": 2, "is_polar": false, "nearest_neighbours_Å": {"Cd–Br": 2.79, "Cd–I": 2.99, "In–Br": 3.08}, "neighbours": {"Cd": "2 Br at 2.79 Å and 4 I at 2.99 Å [CdBr₂I₄ octahedron]", "In": "3 Br (2 at 3.08 and 1 at 3.09 Å), 1 In at 3.57 Å and 4 I (2 at 3.69 and 2 at 3.76 Å)", "I": "2 Cd at 2.99 Å (92° apart) and 4 In (2 at 3.69 and 2 at 3.76 Å)", "Br": "1 Cd at 2.79 Å and 3 In (2 at 3.08 and 1 at 3.09 Å)"}, "lowest_mixture_of_other_formulas": [{"formula": "InI", "space_group": "Cmcm", "share_of_atoms": 0.571, "formation_energy_eV_per_atom": -0.522, "structure_is_from": "the Materials Project"}, {"formula": "CdBr2", "space_group": "P6_3mc", "share_of_atoms": 0.429, "formation_energy_eV_per_atom": -1.048, "structure_is_from": "the Materials Project"}], "energy_above_that_mixture_meV_per_atom": 46}, "notes_on_the_results": {"notes": ["Through its 4 I and 2 Br, Cd shares faces with 2 In, edges with 2 Cd and 2 In, and corners with 12 In. Through its 4 I and 3 Br, In shares faces with 1 Cd and 3 In, edges with 1 Cd and 4 In, and corners with 6 Cd.", "The strongest bonds, judged by their lengths, form layers, and the shortest contact between those is In–In at 3.57 Å.", "No moments survive from a start with parallel spins.", "The band gap is indirect, from a point near k = (0.8, 0, −0.07) to a point near k = (0, 0.31, 0). The least direct gap lies at a point near k = (0, 0.31, 0). Here k is in the reciprocal axes of the conventional cell."]}, "run_times": {"relaxation_and_ground_state": ["The learned potential PET-MAD, first guess at the structure, which DFT may not use (7 atoms): 21 s on 4 vCPUs (AMD EPYC).", "Our DFT code, r²SCAN+rVV10 single point, 2 runs (7 atoms): 7 s (36 k-points) and 13 s (48 k-points, spin-polarised) on 4 vCPUs (Intel Xeon).", "Our DFT code, r²SCAN+rVV10 relaxation (7 atoms, 48 k-points, 8 steps): 31 s on 4 vCPUs (Intel Xeon).", "Our DFT code, r²SCAN+rVV10 relaxation (7 atoms, 189 k-points, 4 steps): 6 s on 16 vCPUs (AMD EPYC).", "Our DFT code, r²SCAN+rVV10 single point with band energies (7 atoms, 48 k-points, bands at 100 k-points): 8 s on 16 vCPUs (Intel Xeon).", "Our DFT code, r²SCAN+rVV10 single point with band energies, 2 runs (7 atoms, 48 k-points): 16 s (bands at 30 k-points) and 20 s (bands at 49 k-points) on 4 vCPUs (Intel Xeon).", "Our DFT code, r²SCAN+rVV10+SOC single point with band energies (7 atoms, 36 k-points, bands at 13 k-points): 4 s on 16 vCPUs (AMD EPYC).", "Together these used 12 vCPU-minutes."]}}